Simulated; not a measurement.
{"formula": "Ag2TiTeO6", "space_group": "R3", "property": "lattice thermal conductivity", "of": {"temperature_K": 600}, "method": {"name": "the phonons' Boltzmann equation with three-phonon, four-phonon and isotope scattering, and wave-like tunnelling between branches, on forces from r²SCAN", "program": "The DFT code, phono3py 4.13 and FourPhonon 1.3, with our own scripts for the force constants", "known_error": "In our tests near 300 K, some in PBEsol, crystals that were too anharmonic for this method or had imaginary modes came out at 0.3 to 4 times the measured value."}, "notes": ["The crystal is taken as perfectly ordered, and any mixing of its elements on one kind of site, as in a solid solution, would usually lower the conductivity, and greatly if their masses differ widely.", "An element's sites are numbered in the order in which the structure lists them.", "Wavevectors q are in the reciprocal axes of the conventional cell.", "The values leave out spin–orbit coupling.", "The remaining notes are on the crystal's structure and ground state.", "r²SCAN puts Cu's and Ag's filled d levels too high, so such a compound's gap is typically 0.8 to 1.5 eV too narrow, and can close."], "caution": "Some of these results are doubtful; see the notes after them.", "structure": {"cell": {"a": 5.242, "c": 16.59}, "sites": [["Ag", "3a", 0, 0, 0], ["Ag", "3a", 0, 0, 0.2819], ["Ti", "3a", 0, 0, 0.4804], ["Te", "3a", 0, 0, 0.7997], ["O", "9b", 0.0032, 0.3928, 0.0721], ["O", "9b", 0.0588, 0.7121, 0.5368]], "relaxed_in": "r²SCAN", "starting_structure": "a calculated one, made by putting other elements into a structure from the Materials Project or the Crystallography Open Database and relaxing it with the learned potential PET-OMat"}, "values": {"conductivity_W_per_m_K": null}, "ground_state": {"method": "r²SCAN", "program": "dft", "energy_above_hull_meV_per_atom": 0, "magnetic_order": "none"}, "notes_on_the_results": {"notes": ["The conductivity isn't settled, since at 600 K the calculated widths of its phonons are on average 8.6% of their frequencies, and we trust this perturbation theory only up to 8%. The fitted force constants give no imaginary phonon.", "The solution itself came to 0.98 W/(m K), as a mean over directions. That and the figures below may be far off, and count as no values. In our tests, crystals that were too anharmonic mostly came out at 0.4 to 0.9 times their measured conductivities, but CuI at 4 times. The force constants were fitted to the forces in 142 randomly displaced supercells, with Born charges found by perturbation theory with r²SCAN.", "By direction, the solution came to 1.19 W/(m K) in the plane of a and b, and 0.58 along c.", "The heat capacity is 2.93 MJ/(m³ K). In displacements as large as classical thermal motion's, the cubic forces are 21% of the harmonic ones. The strongest bonds set that figure, which says little of a loosely held atom. Over all the modes, most of which carry little heat, the phonons' widths are on average 8.6% of their frequencies. Four-phonon collisions make 26% of the scattering of those that carry the heat.", "Half of the heat is carried by phonons below 58 cm⁻¹, and nine tenths below 339, in a spectrum that reaches 688 and whose widest gap runs from 363 to 410. Half is carried by free paths of over 1.4 nm, in modes that hold 2.6% of the heat capacity. Half is carried by phonons that are faster than 2.1 km/s, and half by those that live longer than 0.77 ps. These medians follow whichever modes still carry the heat, so more scattering can raise them. Those figures are of the mean over directions. In the worst one, half of the heat is carried by modes that hold 0.18% of the heat capacity, and the carriers' velocities have a median component that way of 2.3 km/s, and their lifetimes a median of 1.8 ps. In the best, those are 1.9%, 1.7 km/s and 0.62 ps.", "By frequency, in steps of 100 cm⁻¹ from zero, the shares of the heat are 58, 19, 8, 7, 2 and 4%, with 3% above 600. By branch, counted from the lowest at each wavevector, the first 6 carry 16, 24, 14, 1, 1 and 1%, and the other 24 together 44%.", "These are the 8 modes with the largest shares of the heat on this mesh of 1,089 wavevectors, each with its number of equivalent wavevectors, its frequency, speed and lifetime, and their joint share: branch 3 at q = (1/11, 0, 0), ×6, 37 cm⁻¹, 5.2 km/s, 3.2 ps, 4.9%; branch 2 at q = (1/11, 0, 0), ×6, 17 cm⁻¹, 2.4 km/s, 10 ps, 3.4%; branch 2 at q = (0, 1/11, 1/3), ×6, 24 cm⁻¹, 2.6 km/s, 5.6 ps, 1.9%; branch 2 at q = (1/11, 0, 1/3), ×6, 24 cm⁻¹, 2.8 km/s, 4.5 ps, 1.8%; branch 3 at q = (1/11, 0, 1/3), ×6, 42 cm⁻¹, 4.6 km/s, 1.5 ps, 1.6%; branch 3 at q = (0, 1/11, 1/3), ×6, 40 cm⁻¹, 4.2 km/s, 1.8 ps, 1.6%; branch 3 at q = (0, 0, 1/3), ×2, 30 cm⁻¹, 4.3 km/s, 3.9 ps, 1.6%; branch 2 at q = (2/11, −1/11, 1/3), ×6, 28 cm⁻¹, 2.2 km/s, 6.6 ps, 1.4%. The modes nearest Γ also stand for the longer waves that the mesh misses, so their shares, and those of the lowest frequencies, depend on the mesh. The four-phonon rates are sampled at random, so the lifetime and share of a mode that is scattered mostly that way can be far off.", "It would be 24% higher without four-phonon scattering, the same with one isotope of each element, and 2% lower by relaxation times, which treat every collision as resisting the flow. Tunnelling between modes gives 45% of it, or 0.45 W/(m K), which is left out of the shares of the heat above. Our own correction for the longest sound waves, which phono3py's mesh samples poorly, gives 5% of the conductivity. In grains of 100 nm, whose walls scatter every phonon, it is 0.96 W/(m K), or 98% as much. That includes 0.45 W/(m K) of tunnelling, which was calculated again with the walls' scattering added to the modes' widths. Of the heat in those grains, tunnelling aside, half is carried below 61 cm⁻¹ and nine tenths below 344, and the lowest three branches carry 52%. With tunnelling, the conductivity within such a grain is 1.16 W/(m K) along a, 1.16 along b and 0.56 along c. Tunnelling isn't calculated again for the mean values without four-phonon scattering and with one isotope of each element, but is held at 0.45 W/(m K).", "By the fitted force constants, the lowest optical mode at Γ is 77 cm⁻¹, moving the atoms mostly perpendicular to c, with 96% of its kinetic energy on Ag (66% on Ag2 and 30% on Ag1); and the lowest mode of the waves that double the cell, at q = (0, 0, 3/2), is 9 cm⁻¹, moving the atoms mostly perpendicular to c, with 34% of its kinetic energy on Te, 28% on Ag (17% on Ag1 and 11% on Ag2), 25% on O (13% on O2 and 12% on O1) and 13% on Ti. Under 40 cm⁻¹ the fit can be off by tens of cm⁻¹, and can hide a weak instability. A mode can be low because its atoms are heavy, so these shares needn't show which atom is held most loosely.", "At 600 K its phonons are strongly damped. Heat then also shifts their frequencies, which is left out, and can change the value by a third or more.", "In its harmonic spectrum, by frozen waves, a mode at Γ or on the zone's boundary is too soft, beside the calculation's noise, to be sure of its frequency or that it's real."]}, "run_times": {"this_property": ["Drawing of randomly displaced supercells: 2 s on 4 vCPUs (AMD EPYC).", "r²SCAN single point, 78 runs: from 13 s (30 atoms, 12 k-points) to 31 s (40 atoms, 12 k-points) on 4 vCPUs (AMD EPYC), summing to 30 min.", "r²SCAN single point, 68 runs: from 8 s (40 atoms, 16 k-points) to 21 s (50 atoms, 16 k-points) on 16 vCPUs, summing to 13 min.", "r²SCAN DFPT permittivity and Born charges with their ground state (10 atoms, 196 k-points, further k-points of its own for the field's response): 52 s on 16 vCPUs (AMD EPYC).", "phono3py and FourPhonon, phonon Boltzmann transport with three-phonon scattering and randomly sampled four-phonon processes, after a fit of force constants to given forces (10 atoms, 1,089 three-phonon q-points): 5.0 min on 16 vCPUs (AMD EPYC).", "Together these used 7.1 vCPU-hours."]}}